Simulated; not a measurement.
{"formula": "Cu2(OH)3Cl", "space_group": "C2/m", "property": "band gap and magnetic moments under pressure", "method": {"name": "r²SCAN, from cells of slightly less and more volume with the shape and atoms relaxed, at 0 K", "program": "dft", "known_error": "In our tests of r²SCAN on nine mostly stiff crystals without moments, the gap's dE/d ln V was on average 1.0 eV from the measured one and its dE/dP 7 meV per GPa, though a soft crystal's error per GPa can be many times that, and those tests say nothing of a magnet's slopes."}, "notes": ["The remaining notes are on the crystal's structure and ground state.", "A measured crystal that otherwise matches it is reported with a distortion to a lower symmetry, which the calculated one lacks.", "r²SCAN can choose the wrong magnetic order, or give one to a crystal that really has none."], "caution": "Some of these results are doubtful; see the notes after them.", "values": {"gap_slope_with_pressure_meV_per_GPa": 2.5, "gap_slope_with_log_volume_eV": -0.18, "least_direct_gap_slope_with_log_volume_eV": 1.03, "log_moment_slope_with_log_volume": -0.03, "hydrostatic_bulk_modulus_GPa": 72.3}, "structure": {"cell": {"a": 10.021, "b": 6.824, "c": 6.147, "beta": 116.3}, "sites": [["Cu", "2a", 0, 0, 0], ["Cu", "2c", 0, 0, 0.5], ["Cu", "4e", 0.25, 0.25, 0], ["O", "4i", 0.2179, 0, 0.1441], ["O", "8j", 0.0475, 0.193, 0.7602], ["H", "4i", 0.2634, 0, 0.3221], ["H", "8j", 0.0208, 0.3043, 0.2842], ["Cl", "4i", 0.3131, 0, 0.6914]], "relaxed_in": "r²SCAN", "starting_structure": "a calculated one from the Materials Project"}, "ground_state": {"method": "r²SCAN", "program": "dft", "energy_above_hull_meV_per_atom": 6, "band_gap_eV": 0.48, "magnetic_order": "ferrimagnetic"}, "notes_on_the_results": {"notes": ["With 2% less and more volume (steps of 0.02 in ln V), and the shape and atoms relaxed, in the same magnetic order, the pressure changes by +1.51 and −1.38 GPa, which is a bulk modulus of 72.3 GPa. Each 1% of volume changes a by 0.20%, b by 0.47% and c by 0.36%, and the angles too.", "The r²SCAN gap changes by +4 meV when squeezed and by −3 meV when stretched, so dE/d ln V is −0.18 eV and dE/dP is 2.5 meV per GPa.", "The least direct gap changes by −21 meV when squeezed and by +21 meV when stretched, so its dE/d ln V is 1.03 eV and its dE/dP is −14.3 meV per GPa.", "The integral of the spin density's size, which is 0.20 μB per atom, changes by +0.05% when squeezed and by −0.06% when stretched, so d ln m/d ln V is −0.03.", "Its elastic constants didn't settle whether the structure is mechanically stable, and these results are for it with its symmetry kept.", "A slope of under 1 eV in the volume is within the method's error, so even its sign is unsure.", "The remaining notes are on the crystal's structure and ground state.", "The crystal lies 6 meV per atom above another structure of this formula, one from the Materials Project in space group P2_1/c.", "Its opposed Cu moments are equal, as in an antiferromagnet, and it counts as ferrimagnetic only because no symmetry relates their sites.", "Without a U, the gap in r²SCAN of a compound with moments on an open d shell can be several times too narrow."]}, "run_times": {"this_property": ["r²SCAN relaxation in a fixed cell, 7 runs (18 atoms, 192 k-points, spin-polarised): from 9 s (1 step) to 35 s (5 steps) on 16 vCPUs (AMD EPYC), summing to 2.8 min.", "r²SCAN single point with band energies, 3 runs (18 atoms, 192 k-points, spin-polarised): from 17 s (bands at 73 k-points) to 19 s (bands at 68 k-points) on 16 vCPUs (AMD EPYC), summing to 53 s.", "Together these used 59 vCPU-minutes."]}}